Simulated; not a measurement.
{"formula": "Y3Mn2Sb3O14", "space_group": "R-3m", "property": "band gap and magnetic moments under pressure", "method": {"name": "r²SCAN+U (U = 1.7 eV on Mn), from cells of slightly less and more volume with the shape and atoms relaxed, at 0 K", "program": "dft", "known_error": "In our tests of r²SCAN on nine mostly stiff crystals without moments, the gap's dE/d ln V was on average 1.0 eV from the measured one and its dE/dP 7 meV per GPa, though a soft crystal's error per GPa can be many times that, and those tests say nothing of a magnet's slopes."}, "notes": ["The slopes leave out spin–orbit coupling, which can change them.", "The remaining notes are on the crystal's structure and ground state.", "In our tests on oxides of divalent Mn or Ni, the gap in r²SCAN with a U was mostly too narrow, by up to 1.8 eV.", "r²SCAN+U can choose the wrong magnetic order, or give one to a crystal that really has none."], "caution": "The crystal's structure or ground state is in some doubt; see the notes after the results.", "values": {"gap_slope_with_pressure_meV_per_GPa": 7.8, "gap_slope_with_log_volume_eV": -1.37, "least_direct_gap_slope_with_log_volume_eV": -1.37, "log_moment_slope_with_log_volume": 0.03, "hydrostatic_bulk_modulus_GPa": 174}, "structure": {"cell": {"a": 7.39, "c": 17.309}, "sites": [["Y", "9d", 0.5, 0, 0.5], ["Mn", "3a", 0, 0, 0], ["Mn", "3b", 0, 0, 0.5], ["Sb", "9e", 0.5, 0, 0], ["O", "6c", 0, 0, 0.1185], ["O", "18h", 0.1343, 0.8657, 0.6863], ["O", "18h", 0.1521, 0.8479, 0.4449]], "relaxed_in": "r²SCAN+U (U = 1.7 eV on Mn)", "starting_structure": "a calculated one from the Materials Project"}, "ground_state": {"method": "r²SCAN+U", "program": "dft", "energy_above_hull_meV_per_atom": 0, "band_gap_eV": 1.62, "band_gap_with_spin_orbit_eV": 1.61, "magnetic_order": "ferrimagnetic", "kind_of_order_is_decided_in_this_method": false}, "notes_on_the_results": {"notes": ["With 2% less and more volume (steps of 0.02 in ln V), and the shape and atoms relaxed, in the same magnetic order, the pressure changes by +3.64 and −3.34 GPa, which is a bulk modulus of 174 GPa. Each 1% of volume changes a by 0.31% and c by 0.38%.", "The r²SCAN+U gap changes by +28 meV when squeezed and by −27 meV when stretched, so dE/d ln V is −1.37 eV and dE/dP is 7.8 meV per GPa.", "The gap stays direct, so the least direct gap has nearly the same slope.", "The integral of the spin density's size, which is 0.45 μB per atom, changes by −0.06% when squeezed and by +0.06% when stretched, so d ln m/d ln V is 0.03.", "The remaining notes are on the crystal's structure and ground state.", "The magnetic order is undecided, since the lowest states are too close to rank with confidence."]}, "run_times": {"this_property": ["r²SCAN+U relaxation in a fixed cell, 5 runs (22 atoms, 175 k-points, spin-polarised): from 18 s (2 steps) to 31 s (4 steps) on 16 vCPUs (AMD EPYC), summing to 1.9 min.", "r²SCAN+U single point with band energies, 3 runs (22 atoms, 175 k-points, bands at 14 k-points, spin-polarised): 14 to 16 s each on 16 vCPUs (AMD EPYC), summing to 46 s.", "Together these used 42 vCPU-minutes."]}}